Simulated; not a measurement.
{"formula": "Mn3ZnC2", "space_group": "P6_3/mmc", "property": "relaxed structure and formation energy", "method": {"name": "r²SCAN", "program": "dft", "known_error": "On magnetic metals in our tests, it missed measured formation enthalpies by 0.08 eV per atom and volumes by 2% on average. Its competing phases and elements may have used any of our builds. Put on one zero, their energies agreed within 0.13 meV per atom in nine of ten, but about one magnetic run in fifty ended in another state."}, "notes": ["A learned potential took the relaxation's first steps, and DFT finished it. No distortion of lower symmetry was looked for, except any that an order of spins or orbitals brings, so the crystal may be unstable against one.", "The hull is built from a list of measured and predicted phases of these elements, in the same method. Most of those were relaxed by a learned potential and then loosely by DFT, which in a few left the potential's cell as it was.", "In our tests the cohesive energies of 22 transition metals missed by 0.4 eV per atom on average, and a compound carries its elements' errors in proportion.", "The states at the Fermi level are averaged over about 0.1 eV.", "A label such as Mn1 counts that element's sites, in the structure's order.", "Our list of phases has no other structure of this formula, so none was compared.", "r²SCAN can give a metal moments that are too large, or that the real one lacks, and can choose the wrong order."], "caution": "Some of these results are doubtful; see the notes after them.", "structure": {"cell": {"a": 2.892, "c": 17.348}, "sites": [["Mn", "2a", 0, 0, 0], ["Mn", "4f", "1/3", "2/3", 0.1287], ["Zn", "2b", 0, 0, 0.25], ["C", "4f", "1/3", "2/3", 0.5724]], "relaxed_in": "r²SCAN", "before_relaxation": {"source": "a calculated one from the Open Quantum Materials Database", "space_group": "P6_3/mmc", "cell": {"a": 2.892, "c": 17.081}, "sites": [["Mn", "2a", 0, 0, 0], ["Mn", "4f", "1/3", "2/3", 0.1265], ["Zn", "2b", 0, 0, 0.25], ["C", "4f", "1/3", "2/3", 0.5721]]}}, "values": {"formation_energy_eV_per_atom": -0.024, "energy_above_hull_meV_per_atom": 73, "cohesive_energy_eV_per_atom": 4.42, "band_gap_eV": 0.0, "states_at_fermi_level_per_eV_per_atom": 0.36, "unenhanced_sommerfeld_coefficient_mJ_per_K2_per_mol_of_atoms": 0.85, "density_g_per_cm3": 6.72, "volume_Å3_per_atom": 10.47, "magnetic_order": "ferromagnetic", "kind_of_order_is_decided_in_this_method": false, "net_moment_μB_per_formula_unit": 7.19, "dimensions_of_bonding": 3, "is_polar": false, "nearest_neighbours_Å": {"Mn–C": 1.93, "Mn–Zn": 2.69}, "neighbours": {"Mn1": "6 C at 2.09 Å and 12 Mn (6 at 2.79 and 6 at 2.89 Å) [MnC₆ octahedron]", "Mn2": "3 C at 1.93 Å, 3 Zn at 2.69 Å and 9 Mn (3 at 2.79 and 6 at 2.89 Å)", "Zn": "6 Mn at 2.69 Å and 6 Zn at 2.89 Å [anticuboctahedron]", "C": "6 Mn (3 at 1.93 and 3 at 2.09 Å) [CMn₆ octahedron, angles 88 to 97°]"}, "lowest_mixture_of_other_formulas": [{"formula": "Mn3ZnC", "space_group": "Pm-3m", "share_of_atoms": 0.833, "formation_energy_eV_per_atom": -0.117, "structure_is_from": "the Materials Project"}, {"formula": "C", "share_of_atoms": 0.167}], "energy_above_that_mixture_meV_per_atom": 73}, "notes_on_the_results": {"notes": ["Through its 6 C, Mn1 shares edges with 12 Mn, and corners with 6 Mn (Mn–C–Mn 173°). Through its 3 C, Mn2 shares edges with 3 Mn, and corners with 9 Mn (Mn–C–Mn 97 to 173°). That count leaves out Zn.", "The formation energy is relative to antiferromagnetic δ-Mn (lower in r²SCAN than its usual form), hcp Zn and graphite.", "The magnetic order is undecided, since the lowest states are too close to rank with confidence."]}, "run_times": {"relaxation_and_ground_state": ["The learned potential PET-OMat, first guess at the structure, which DFT may not use (12 atoms): 10 s on 4 vCPUs (AMD EPYC).", "r²SCAN single point, 19 runs (12 atoms): from 7 s (288 k-points, light settings) to 17 s (288 k-points, spin-polarised, light settings) on 4 vCPUs (AMD EPYC), summing to 4.1 min.", "r²SCAN single point, 10 runs (spin-polarised): from 9 s (24 atoms, 144 k-points, light settings) to 72 s (48 atoms, 300 k-points) on 16 vCPUs (AMD EPYC), summing to 3.6 min.", "r²SCAN relaxation, 5 runs (spin-polarised): from 12 s (12 atoms, 507 k-points, 6 steps) to 98 s (48 atoms, 100 k-points, 7 steps) on 16 vCPUs (AMD EPYC), summing to 3.3 min.", "r²SCAN single point with band energies (12 atoms, 867 k-points, bands at 183 k-points, spin-polarised): 18 s on 16 vCPUs (AMD EPYC).", "Together these used 2.2 vCPU-hours."]}}